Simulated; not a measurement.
{"formula": "Mn5Si2O10", "space_group": "P2_1/c", "property": "Bader charges", "method": {"name": "r²SCAN+U (U = 1.7 eV on Mn), with Bader's analysis of the density", "program": "our DFT code", "known_error": "In our tests on over 100 crystals, our DFT code's and VASP's mean charges of an element differed by 0.01 e in the median, and by about 0.3 e at most, in perchlorates, where our DFT code's match a calculation with all the electrons."}, "notes": ["Sites are numbered by element in the order of the structure's list, and are given only where an element's atoms differ by 0.05 e or more.", "A Bader charge is not an oxidation state: in a salt it's usually smaller, and in an alloy it also counts how the atoms share the space.", "Our own script averages the atoms' charges, and gives any maximum of the density on a bond between two like atoms of a non-metal or metalloid to those atoms.", "The remaining notes are on the crystal's structure and ground state.", "In our tests on oxides, the gap in r²SCAN with a U missed measured ones by 0.5 eV on average, and was about as often too wide as too narrow.", "r²SCAN+U can choose the wrong magnetic order, or give one to a crystal that really has none."], "caution": "The crystal's structure or ground state is in some doubt; see the notes after the results.", "values": {"mean_charges_e": {"Mn": 1.67, "Si": 3.3, "O": -1.49}, "charges_of_unlike_sites_e": {"Mn1": 1.54, "Mn2": 1.59, "Mn3": 1.82, "O1": -1.59, "O2": -1.58, "O3": -1.57, "O4": -1.54, "O5": -1.18}, "mean_basin_volumes_Å3": {"Mn": 9.5, "Si": 2.8, "O": 13.9}}, "structure": {"cell": {"a": 7.916, "b": 4.814, "c": 10.533, "beta": 107.04}, "sites": [["Mn", "2a", 0, 0, 0], ["Mn", "4e", 0.208, 0.0287, 0.3317], ["Mn", "4e", 0.4266, 0.0175, 0.104], ["Si", "4e", 0.2114, 0.5784, 0.141], ["O", "4e", 0.0421, 0.7112, 0.1779], ["O", "4e", 0.1967, 0.7077, 0.9946], ["O", "4e", 0.2253, 0.2402, 0.1423], ["O", "4e", 0.3842, 0.7391, 0.2401], ["O", "4e", 0.4032, 0.1973, 0.9415]], "relaxed_in": "r²SCAN+U (U = 1.7 eV on Mn)", "starting_structure": "a calculated one from the Materials Project"}, "ground_state": {"method": "r²SCAN+U", "program": "our DFT code", "energy_above_hull_meV_per_atom": 32, "magnetic_order": "antiferromagnetic"}, "notes_on_the_results": {"notes": ["The remaining notes are on the crystal's structure and ground state.", "In its magnetic order, a distortion shifts atoms by up to 0.01 Å, which is averaged out in the structure that is given."]}, "run_times": {"this_property": ["Our DFT code, r²SCAN+U single point with Bader charges (34 atoms, 96 k-points, spin-polarised): 2.8 min on 16 vCPUs (AMD EPYC)."]}}